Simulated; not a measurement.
{"formula": "MnNiRh4Ga2", "space_group": "P4/mmm", "property": "magnetic ground state among collinear orders", "method": {"name": "r²SCAN", "program": "dft", "known_error": "On metals of V to Ni other than oxides and halides in our tests, it told rightly whether a magnet has a net moment or is an antiferromagnet in 82 of 96, made strong magnets' net moments 14% too large on average, and gave moments to 13 of 22 that have no magnetic order. Its competing phases and elements may have used any of our builds. Put on one zero, their energies agreed within 0.13 meV per atom in nine of ten, but about one magnetic run in fifty ended in another state."}, "notes": ["The moments are spins alone, and a site's is that within a sphere whose radius is about 0.4 of its atom's shortest bond.", "A label such as Ga2 counts that element's sites, in the structure's order.", "Moments that are too large can reverse the polarisation's sign, as they do in iron.", "In our tests r²SCAN made most magnetic metals' net moments too large, a few by over half. A weak moment can be several times too large, and even a large one may not be real."], "caution": "Some of these results are doubtful; see the notes after them.", "structure": {"cell": {"a": 4.226, "c": 5.973}, "sites": [["Mn", "1a", 0, 0, 0], ["Ni", "1d", 0.5, 0.5, 0.5], ["Rh", "4i", 0, 0.5, 0.2563], ["Ga", "1b", 0, 0, 0.5], ["Ga", "1c", 0.5, 0.5, 0]], "relaxed_in": "r²SCAN", "starting_structure": "a calculated one from the Open Quantum Materials Database"}, "values": {"magnetic_order": "ferromagnetic", "kind_of_order_is_decided_in_this_method": true, "net_moment_μB_per_formula_unit": 6.94, "magnetisation_T": 0.76, "site_moments_μB": {"Mn": 3.87, "Ni": 1.18, "Rh": 0.52, "Ga2": -0.04}, "spin_polarisation_at_fermi_level_percent": -33, "list_of_orders": [{"order": "parallel spins", "energy_meV_per_magnetic_atom": 0}, {"order": "spins opposed in half of the Mn–Mn pairs at 4.23 Å and all at 5.98 Å", "energy_meV_per_magnetic_atom": 67}, {"order": "spins opposed in 1/4 of the Mn–Mn pairs at 4.23 Å and 1/3 at 5.98 Å", "energy_meV_per_magnetic_atom": 70}, {"order": "spins opposed in half of the Mn–Mn pairs at 4.23 Å and 2/3 at 5.98 Å", "energy_meV_per_magnetic_atom": 75}, {"order": "spins opposed in all of the Mn–Mn pairs at 4.23 Å and none at 5.98 Å", "energy_meV_per_magnetic_atom": 85}]}, "ground_state": {"method": "r²SCAN", "program": "dft", "energy_above_hull_meV_per_atom": 0}, "notes_on_the_results": {"notes": ["By their coarse meshes of k-points, the list's energies can be several meV off.", "The polarisation is averaged over about 0.1 eV, and is negative since it favours the minority spin.", "This is the lowest state found from eight collinear starts. The list's distances and energies, per Mn or Ni atom, are from rougher runs with fewer k-points, on the structure relaxed from parallel spins. With the two compared states relaxed and with the full k-points, the best other state lies 69 meV per Mn or Ni atom higher. The list leaves out further states, from +83 up."]}}